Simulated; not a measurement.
{"formula": "Cs4InBr5", "space_group": "I4", "property": "spin–orbit splittings at the band edges", "method": {"name": "r²SCAN with spin–orbit coupling", "program": "dft", "known_error": "In our tests on 11 semiconductors with no atom heavier than tellurium, r²SCAN's split-off energies were typically 5% under the measured ones (in Carrier and Wei, arXiv:cond-mat/0403409), while its gaps are usually too narrow, and its spin splittings have had only one test against measurement (Sakano et al., arXiv:1205.3005)."}, "notes": ["The bands, and so the gap, were made self-consistent with spin–orbit coupling, with no atom moved.", "Coordinates of k are in the reciprocal axes of the conventional cell.", "The remaining notes are on the crystal's structure and ground state.", "The gap of a halide in r²SCAN+rVV10 is typically 25 to 35% too narrow, by our tests."], "caution": "The crystal's structure or ground state is in some doubt; see the notes after the results.", "structure": {"cell": {"a": 11.077, "c": 7.186}, "sites": [["Cs", "8c", 0.0944, 0.2937, 0], ["In", "2a", 0, 0, 0.541], ["Br", "2a", 0, 0, 0.143], ["Br", "8c", 0.0928, 0.2864, 0.5009]], "relaxed_in": "r²SCAN+rVV10", "starting_structure": "a calculated one from the Alexandria database"}, "values": {"r²SCAN_gap_without_the_coupling_eV": 3.61, "r²SCAN_gap_with_the_coupling_eV": 3.57, "valence_top_at": "zone-boundary point k = (0.5, 0.5, 0.5)", "conduction_bottom_at": "near k = (0, 0, 0.5)", "valence_spin_splitting_meV": 0, "conduction_spin_splitting_meV": 5}, "ground_state": {"method": "r²SCAN+rVV10", "program": "dft", "energy_above_hull_meV_per_atom": 56, "magnetic_order": "none"}, "notes_on_the_results": {"notes": ["Without the coupling, neither edge is a threefold level that lies clear of the other bands, so no split-off energy is given.", "Spins at the valence edge: the band's two branches lie within 1 meV of each other. The edge is a valley away from the k-points at which time reversal makes them meet, so it has no linear coefficient.", "Spins at the conduction edge: the band's two branches lie 4.5 meV apart. The edge is a valley away from the k-points at which time reversal makes them meet, so it has no linear coefficient.", "The remaining notes are on the crystal's structure and ground state.", "The crystal's relaxation moved far from the starting structure."]}, "run_times": {"this_property": ["r²SCAN single point, 2 runs (10 atoms): 11 s (24 k-points) and 20 s (96 k-points) on 4 vCPUs (Intel Xeon).", "r²SCAN single point with band energies, 3 runs (10 atoms, 24 k-points): from 26 s (bands at 15 k-points) to 52 s (bands at 44 k-points) on 4 vCPUs (Intel Xeon), summing to 1.8 min.", "r²SCAN+SOC single point with band energies (10 atoms, 24 k-points, with a search for the band edges over many further k-points): 25 s on 16 vCPUs (AMD EPYC).", "Together these used 16 vCPU-minutes."]}}